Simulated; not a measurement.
{"formula": "ScZrCo", "space_group": "Cm", "property": "orbital make-up of the electronic states", "method": {"name": "r²SCAN, with Löwdin's projections of the states", "program": "our DFT code", "known_error": "In our tests on 61 crystals, our DFT code and VASP agreed within 0.05 eV on a centre and 1 point on a share nine times in ten, but another choice of orbitals often changes a share by 10 to 60% of itself, and typically moves a centre by 0.1 eV, or by 0.3 for an early metal's d and 0.7 for a metal's p."}, "notes": ["Our DFT code projects the states on free atoms' orbitals, made orthogonal by Löwdin's method, and our own script averages over energy, so counts and shares are approximate.", "A shell's centre is the mean energy of the middle 80% of its filled states, over all its element's atoms, and its marks are the means around their 10% and 90% points. Its count includes its share of the bonds, so a formally empty shell has one too.", "Energies are from the Fermi level, and states are counted down to −12 eV, or −17 for Sc 3d and Zr 4d. A shell may have gaps between its marks, so its centre is a mean and needn't be a level. Weight in a distant band can pull a mark far out, and the centre too.", "Densities of states are of both spins, and are converged to about 5%, except beside narrow peaks and in dips. Those at the Fermi level are averaged over about 0.1 eV, so beside a steep edge they take in its tail.", "The rest of the states lies in shells that aren't named, such as most elements' outer s, or in no orbital, as between the atoms. Most metals' empty p shells aren't projected on, so their neighbours' counts and shares take in part of that weight.", "The d shell of Sc is wide enough to take in part of the neighbours' states, so its weight in the filled states and at the Fermi level can be too high.", "The remaining notes are on the crystal's structure and ground state.", "r²SCAN puts the magnetic metals Cr, Fe and Co too low in energy beside many of their compounds, so one that has been made can seem unstable, most of all where that element is among its competing phases.", "r²SCAN can give a metal moments that are too large, or that the real one lacks, and can choose the wrong order."], "values": {"filled_shells": {"Sc 3d": {"electrons_per_atom": 1.8, "centre_eV": -1.63, "lower_mark_eV": -3.2, "upper_mark_eV": -0.3}, "Zr 4d": {"electrons_per_atom": 3.2, "centre_eV": -1.79, "lower_mark_eV": -3.3, "upper_mark_eV": -0.3}, "Co 3d": {"electrons_per_atom": 7.9, "centre_eV": -2.08, "lower_mark_eV": -3.0, "upper_mark_eV": -1.2}}, "states_at_the_fermi_level_per_eV_per_atom": 0.86, "mean_states_per_eV_per_atom_in_ranges_from_the_fermi_level": {"−1.5 to 0 eV": 1.0, "−0.3 to 0 eV": 0.78, "0 to 0.3 eV": 0.85, "0 to 1.5 eV": 1.01}, "shares_at_the_fermi_level_percent": {"Zr 4d": 35, "Sc 3d": 30, "Co 3d": 15, "the rest": 20}, "states_at_the_fermi_level_per_eV_per_atom_of_its_element": {"Sc 3d": 0.79, "Zr 4d": 0.91, "Co 3d": 0.39}}, "structure": {"cell": {"a": 11.411, "b": 3.252, "c": 6.195, "beta": 90.73}, "sites": [["Sc", "2a", 0, 0, 0], ["Sc", "2a", 0.3099, 0, 0.6692], ["Zr", "2a", 0.0468, 0, 0.4954], ["Zr", "2a", 0.728, 0, 0.1824], ["Co", "2a", 0.4024, 0, 0.2826], ["Co", "2a", 0.6438, 0, 0.7781]], "relaxed_in": "r²SCAN", "starting_structure": "a calculated one from the Alexandria database"}, "ground_state": {"method": "r²SCAN", "program": "our DFT code", "energy_above_hull_meV_per_atom": 120, "magnetic_order": "ferrimagnetic"}, "notes_on_the_results": {"notes": ["Within 1.5 eV of the Fermi level the density of states, per eV and atom and averaged over about 0.1 eV, is highest (2.27) at the lower end of that range. Within 1.5 eV of the Fermi level it is lowest (0.61) at −0.50 eV.", "The remaining notes are on the crystal's structure and ground state.", "Another structure of this formula, one from our own calculations in space group Pnma, lies 65 meV per atom below the crystal."]}, "run_times": {"this_property": ["Our DFT code, r²SCAN single point with density of states (6 atoms, 726 k-points, 4,851-point k-mesh for the density of states, spin-polarised): 5.3 min on 16 vCPUs (Intel Xeon)."]}}